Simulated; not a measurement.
{"formula": "NaCuF3", "space_group": "P2_1/c", "property": "infrared spectrum", "method": {"name": "r²SCAN, from the harmonic vibrations at Γ and the Born charges, with those charges from Berry phases, and with the electronic permittivity in HSE06", "program": "dft", "known_error": "In our tests of r²SCAN on 200 measured infrared and Raman lines of 41 crystals, half of the frequencies were within 1.6% and nine in ten within 7%, soft ones worst, but no intensity was compared with a measurement; none of those tests was on a magnet."}, "notes": ["In our tests HSE06's electronic permittivity was 5% below the measured one in MnO, and 7 to 25% below PBEsol+U's in four oxides.", "By symmetry, the optical modes are 12Ag + 12Bg, seen in Raman spectra alone; and 17Au + 16Bu, seen in infrared spectra alone.", "Only a few kinds of bond are examined in naming a mode's motion, so it may also stretch others.", "The lines are at their harmonic, transverse frequencies. Stability away from Γ wasn't calculated. Intensities are areas, averaged over directions and for a mole of the formula as it's written. A relative one has the largest as 100, and is null where symmetry forbids the line. Brackets give the direction of the field that is absorbed. Only the main shares of the kinetic energy are given.", "The remaining notes are on the crystal's structure and ground state.", "r²SCAN can choose the wrong magnetic order, or give one to a crystal that really has none."], "caution": "Some of these results are doubtful; see the notes after them.", "structure": {"cell": {"a": 5.319, "b": 5.525, "c": 9.337, "beta": 121.98}, "sites": [["Na", "4e", 0.2164, 0.0626, 0.7388], ["Cu", "2a", 0, 0, 0], ["Cu", "2d", 0.5, 0, 0.5], ["F", "4e", 0.1378, 0.2098, 0.4502], ["F", "4e", 0.2183, 0.6898, 0.4321], ["F", "4e", 0.3873, 0.0421, 0.2755]], "relaxed_in": "r²SCAN", "starting_structure": "a calculated one from the Materials Project"}, "values": {"infrared_active_lines": 33, "strongest_line_cm-1": 463, "its_intensity_km_per_mol": 155, "total_intensity_km_per_mol": 951, "highest_polar_longitudinal_frequency_cm-1": 585, "lines": [{"frequency_cm-1": 77, "symmetry": "Au (∥ b)", "relative_intensity": 0, "raman_active": false, "kinetic_energy": "Cu 47%, F 40%"}, {"frequency_cm-1": 86, "symmetry": "Bu (⊥ b)", "relative_intensity": 6, "raman_active": false, "kinetic_energy": "Cu 49%, F 45%"}, {"frequency_cm-1": 99, "symmetry": "Ag", "relative_intensity": null, "raman_active": true, "kinetic_energy": "F 79%, Na 21%"}, {"frequency_cm-1": 111, "symmetry": "Ag", "relative_intensity": null, "raman_active": true, "kinetic_energy": "F 90%"}, {"frequency_cm-1": 113, "symmetry": "Bg", "relative_intensity": null, "raman_active": true, "kinetic_energy": "F 90%"}, {"frequency_cm-1": 116, "symmetry": "Bu (⊥ b)", "relative_intensity": 5, "raman_active": false, "kinetic_energy": "Cu 42%, F 30%, Na 28%"}, {"frequency_cm-1": 121, "symmetry": "Bg", "relative_intensity": null, "raman_active": true, "kinetic_energy": "F 91%"}, {"frequency_cm-1": 122, "symmetry": "Au (∥ b)", "relative_intensity": 5, "raman_active": false, "kinetic_energy": "Cu 49%, F 27%, Na 25%"}, {"frequency_cm-1": 130, "symmetry": "Au (∥ b)", "relative_intensity": 0, "raman_active": false, "kinetic_energy": "Cu 59%, Na 26%, F 16%"}, {"frequency_cm-1": 136, "symmetry": "Ag", "relative_intensity": null, "raman_active": true, "kinetic_energy": "Na 58%, F 42%"}, {"frequency_cm-1": 142, "symmetry": "Au (∥ b)", "relative_intensity": 1, "raman_active": false, "kinetic_energy": "Cu 49%, F 35%, Na 16%"}, {"frequency_cm-1": 145, "symmetry": "Bg", "relative_intensity": null, "raman_active": true, "kinetic_energy": "Na 60%, F 40%"}, {"frequency_cm-1": 151, "symmetry": "Au (∥ b)", "relative_intensity": 0, "raman_active": false, "kinetic_energy": "Cu 47%, Na 33%, F 20%"}, {"frequency_cm-1": 157, "symmetry": "Bu (⊥ b)", "relative_intensity": 10, "raman_active": false, "kinetic_energy": "Na 49%, Cu 37%"}, {"frequency_cm-1": 159, "symmetry": "Ag", "relative_intensity": null, "raman_active": true, "kinetic_energy": "F 90%"}, {"frequency_cm-1": 160, "symmetry": "Bu (⊥ b)", "relative_intensity": 38, "raman_active": false, "kinetic_energy": "Cu 62%, F 21%, Na 17%"}, {"frequency_cm-1": 161, "symmetry": "Au (∥ b)", "relative_intensity": 0, "raman_active": false, "kinetic_energy": "F 69%, Na 17%"}, {"frequency_cm-1": 165, "symmetry": "Bg", "relative_intensity": null, "raman_active": true, "kinetic_energy": "F 66%, Na 34%"}, {"frequency_cm-1": 175, "symmetry": "Bu (⊥ b)", "relative_intensity": 17, "raman_active": false, "kinetic_energy": "Na 43%, F 36%, Cu 21%"}, {"frequency_cm-1": 180, "symmetry": "Ag", "relative_intensity": null, "raman_active": true, "kinetic_energy": "Na 74%, F 26%"}, {"frequency_cm-1": 180, "symmetry": "Au (∥ b)", "relative_intensity": 3, "raman_active": false, "kinetic_energy": "F 63%, Cu 20%, Na 17%"}, {"frequency_cm-1": 186, "symmetry": "Bg", "relative_intensity": null, "raman_active": true, "kinetic_energy": "F 82%, Na 18%"}, {"frequency_cm-1": 188, "symmetry": "Au (∥ b)", "relative_intensity": 2, "raman_active": false, "kinetic_energy": "Na 53%, Cu 30%, F 17%"}, {"frequency_cm-1": 200, "symmetry": "Bu (⊥ b)", "relative_intensity": 3, "raman_active": false, "kinetic_energy": "F 44%, Cu 35%, Na 22%"}, {"frequency_cm-1": 209, "symmetry": "Bg", "relative_intensity": null, "raman_active": true, "kinetic_energy": "Na 83%, F 17%"}, {"frequency_cm-1": 212, "symmetry": "Ag", "relative_intensity": null, "raman_active": true, "kinetic_energy": "Na 75%, F 25%"}, {"frequency_cm-1": 216, "symmetry": "Bu (⊥ b)", "relative_intensity": 21, "raman_active": false, "kinetic_energy": "F 48%, Cu 38%"}, {"frequency_cm-1": 224, "symmetry": "Au (∥ b)", "relative_intensity": 52, "raman_active": false, "kinetic_energy": "F 61%, Cu 30%"}, {"frequency_cm-1": 226, "symmetry": "Bu (⊥ b)", "relative_intensity": 7, "raman_active": false, "kinetic_energy": "F 49%, Na 30%, Cu 21%"}, {"frequency_cm-1": 226, "symmetry": "Ag", "relative_intensity": null, "raman_active": true, "kinetic_energy": "F 88%", "motion": "stretches Cu–F"}, {"frequency_cm-1": 232, "symmetry": "Bg", "relative_intensity": null, "raman_active": true, "kinetic_energy": "F 75%, Na 25%"}, {"frequency_cm-1": 238, "symmetry": "Bu (⊥ b)", "relative_intensity": 15, "raman_active": false, "kinetic_energy": "F 69%, Cu 30%"}, {"frequency_cm-1": 243, "symmetry": "Au (∥ b)", "relative_intensity": 2, "raman_active": false, "kinetic_energy": "F 62%, Cu 21%, Na 17%"}, {"frequency_cm-1": 249, "symmetry": "Ag", "relative_intensity": null, "raman_active": true, "kinetic_energy": "F 68%, Na 32%"}, {"frequency_cm-1": 250, "symmetry": "Bu (⊥ b)", "relative_intensity": 31, "raman_active": false, "kinetic_energy": "Na 37%, F 36%, Cu 27%"}, {"frequency_cm-1": 252, "symmetry": "Bg", "relative_intensity": null, "raman_active": true, "kinetic_energy": "F 57%, Na 43%"}, {"frequency_cm-1": 264, "symmetry": "Au (∥ b)", "relative_intensity": 0, "raman_active": false, "kinetic_energy": "Na 42%, Cu 32%, F 26%"}, {"frequency_cm-1": 274, "symmetry": "Au (∥ b)", "relative_intensity": 4, "raman_active": false, "kinetic_energy": "F 59%, Cu 35%", "motion": "stretches Cu–F"}, {"frequency_cm-1": 276, "symmetry": "Bu (⊥ b)", "relative_intensity": 2, "raman_active": false, "kinetic_energy": "F 78%, Cu 21%"}, {"frequency_cm-1": 280, "symmetry": "Ag", "relative_intensity": null, "raman_active": true, "kinetic_energy": "F 95%"}, {"frequency_cm-1": 290, "symmetry": "Au (∥ b)", "relative_intensity": 34, "raman_active": false, "kinetic_energy": "F 79%"}, {"frequency_cm-1": 291, "symmetry": "Bg", "relative_intensity": null, "raman_active": true, "kinetic_energy": "F 91%"}, {"frequency_cm-1": 298, "symmetry": "Bu (⊥ b)", "relative_intensity": 34, "raman_active": false, "kinetic_energy": "F 73%, Cu 19%"}, {"frequency_cm-1": 300, "symmetry": "Ag", "relative_intensity": null, "raman_active": true, "kinetic_energy": "F 97%"}, {"frequency_cm-1": 308, "symmetry": "Bu (⊥ b)", "relative_intensity": 19, "raman_active": false, "kinetic_energy": "F 63%, Cu 26%"}, {"frequency_cm-1": 314, "symmetry": "Bg", "relative_intensity": null, "raman_active": true, "kinetic_energy": "F 94%"}, {"frequency_cm-1": 323, "symmetry": "Au (∥ b)", "relative_intensity": 8, "raman_active": false, "kinetic_energy": "F 76%, Cu 23%", "motion": "stretches Cu–F"}, {"frequency_cm-1": 390, "symmetry": "Ag", "relative_intensity": null, "raman_active": true, "kinetic_energy": "F 100%", "motion": "stretches Cu–F"}, {"frequency_cm-1": 448, "symmetry": "Bg", "relative_intensity": null, "raman_active": true, "kinetic_energy": "F 98%", "motion": "stretches Cu–F"}, {"frequency_cm-1": 463, "symmetry": "Au (∥ b)", "relative_intensity": 100, "raman_active": false, "kinetic_energy": "F 76%, Cu 24%", "motion": "stretches Cu–F"}, {"frequency_cm-1": 463, "symmetry": "Bu (⊥ b)", "relative_intensity": 7, "raman_active": false, "kinetic_energy": "F 75%, Cu 25%", "motion": "stretches Cu–F"}, {"frequency_cm-1": 471, "symmetry": "Bu (⊥ b)", "relative_intensity": 91, "raman_active": false, "kinetic_energy": "F 74%, Cu 26%", "motion": "stretches Cu–F"}, {"frequency_cm-1": 473, "symmetry": "Au (∥ b)", "relative_intensity": 1, "raman_active": false, "kinetic_energy": "F 72%, Cu 28%", "motion": "stretches Cu–F"}, {"frequency_cm-1": 478, "symmetry": "Bg", "relative_intensity": null, "raman_active": true, "kinetic_energy": "F 100%", "motion": "stretches Cu–F"}, {"frequency_cm-1": 493, "symmetry": "Ag", "relative_intensity": null, "raman_active": true, "kinetic_energy": "F 100%", "motion": "stretches Cu–F"}, {"frequency_cm-1": 505, "symmetry": "Bu (⊥ b)", "relative_intensity": 97, "raman_active": false, "kinetic_energy": "F 66%, Cu 33%", "motion": "stretches Cu–F"}, {"frequency_cm-1": 517, "symmetry": "Au (∥ b)", "relative_intensity": 0, "raman_active": false, "kinetic_energy": "F 64%, Cu 36%", "motion": "stretches Cu–F"}]}, "ground_state": {"method": "r²SCAN", "program": "dft", "energy_above_hull_meV_per_atom": 0, "magnetic_order": "antiferromagnetic"}, "notes_on_the_results": {"notes": ["The second strongest line, at 505 cm⁻¹, is 97% as strong as the strongest, so a small error could make them change places.", "The Born charges, as means over directions and each element's atoms, are 1.08 for Na, 2.07 for Cu and −1.05 for F. A line's dipole needn't follow from the mean Born charges, since their principal values run from 1.60 to 2.37 for Cu and from −1.70 to −0.70 for F.", "The remaining notes are on the crystal's structure and ground state.", "Without a U, the gap in r²SCAN of a compound with moments on an open d shell can be several times too narrow."]}, "run_times": {"this_property": ["r²SCAN finite-difference Γ-point phonons with their ground state (20 atoms, 96 k-points, spin-polarised): 7.2 min on 16 vCPUs (AMD EPYC).", "r²SCAN single point with Berry-phase polarisation, 31 runs (20 atoms, 245 k-points, spin-polarised): 22 s to 2.0 min each on 16 vCPUs, summing to 32 min.", "HSE06 single point (20 atoms, 36 k-points, spin-polarised): 39 s on 16 vCPUs (AMD EPYC).", "HSE06 DFPT permittivity and Born charges with their ground state (20 atoms, 36 k-points, further k-points of its own for the field's response, spin-polarised): 19 min on 32 vCPUs (Intel Xeon).", "Together these used 20 vCPU-hours."]}}